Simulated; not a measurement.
{"step": "Ru(chd)(CO)3* → Ru(cyclo[CH2CHCHCHCHCH])(CO)3* + H*", "abbreviations": {"chd": "1,3-cyclohexadiene, C6H8"}, "face": "Ru(10-11)", "about": "Part of a network of reactions for the thermal atomic layer deposition of Ru on itself. The slab was cut from the crystal at rev-vdW-DF2's lattice (a = 2.711, c = 4.276 Å), and is 6.5 Å thick, with its lowest 50% of atoms held. In rev-vdW-DF2 its surface energy is 10% above that of the lowest face that was tried, (0001). In rev-vdW-DF2's tests of this slab with Cl, CO and an adatom, a finer k-mesh than the energies' moved an energy of adsorption by up to 0.02 eV (1.0%), a wider cell (where the site was the same) by 0.008 eV (0.4%), and more held layers by 0.09 eV (4.8%), where the percentages are of those energies' mean size.", "method": "Plane-wave PAW DFT in our DFT code. rev-vdW-DF2 made the structures and vibrations, from starts that learned potentials proposed, and r²SCAN+rVV10, optB88-vdW and RPBE are single points on those structures. optB88-vdW is close kin to rev-vdW-DF2, so their agreement shows little, and RPBE has no dispersion, so it binds large fragments too weakly. A star marks what is adsorbed. Each fragment is alone in its cell on a clean face, where a film that grows is crowded and rough. Energies are electronic, with no zero-point energy unless they say so. The slab is Ru96, with its lowest 48 atoms held, in a cell of 1.59 nm² by 25 Å, with a dipole correction. Its k-mesh is 2×2 shifted for structures and 2×2 shifted for energies, which are extrapolated from a Gaussian smearing of 0.2 eV. Each energy had a search for lower electronic states. rev-vdW-DF2's also tested for a magnet, and the other methods have spin only where it found one. Wavenumbers are with the slab held still, so by the reduced mass the stretch of a bond to one of its atoms is too low, by up to about half where that atom is much the lighter. Reactants and products are each at their lowest found, and apart, from runs that aren't among those timed here. For a metal complex that any cycle doses, a whole silane, H2, O2, O3 and N2O, that is only among the forms in which it lands from the gas. Free molecules and solids were relaxed in rev-vdW-DF2 too, in cells and meshes of their own, and each method has one cutoff for them and the slab. Atoms count as bonded within 1.22 times the sum of their covalent radii plus 0.1 Å, and hollows of different stacking aren't told apart.", "search": "The learned potential PET-MAD began 18 scans and 40 guesses with the bonds half made, and refined the lowest, which it also tried at 24 other places. Another learned potential climbed from 32 copies of the lowest tops. DFT tried 3 of the lowest paths, and a lower one may exist. Moves between sites and conformers are taken to be faster than the step. One calculator jumped between all these structures, which is the likely cause of any warning on its trajectory's energy.", "known_errors": ["Against 15 barriers of small molecules on Ru, Rh, Ir and NiAl, derived from measurements (three are those of functionals that match molecular beams, one of them RPBE), the mean absolute error was 0.41 eV (46% of the mean size) in rev-vdW-DF2, 0.50 (55%) in r²SCAN+rVV10, 0.35 (39%) in optB88-vdW and 0.16 (18%) in RPBE. On average rev-vdW-DF2 put the 7 from the gas 0.56 eV (77%) too low, the 5 splittings on the surface 0.29 eV (31%) too low and the 3 recombinations 0.28 eV (22%) too high. In rev-vdW-DF2, 29 differences between them of over 0.2 eV (0.87 on average) were 58% off, and 86% had the right sign. So rev-vdW-DF2 missed our pass mark (0.2 eV and 25%, with differences under 50% off and 85% right in sign). RPBE met it. Trends between faces are barely tested. No measured case had a halogen, a precursor or a large ligand, or was on Mo or a silicide.", "In all 26 whole reactions that were checked against tabulated enthalpies (of metal halides, carbonyls and RuO₄), all four methods put the way from the gaseous precursor to the film too far uphill, by a mean 1.6 to 1.9 eV a molecule (47% to 57% of the mean size). Their spread doesn't show this error, and how it's shared among the steps is unknown.", "A random 162 steps were searched again on PET-MAD alone, about three times as hard and from another seed. In rev-vdW-DF2 its top was over 0.1 eV lower (about 14% of a typical barrier) in 24, and that much higher in 11. Only 10 of the lower ones were converged saddles that lead to the products, and those were at most 0.5 eV lower.", "As a test of the program alone, VASP made r²SCAN+rVV10 single points on the same structures for 1099 steps of smaller fragments without spin. Its barriers differed from our DFT code's by a mean 0.004 eV (0.6% of their mean size), and by at most 0.03."], "outcome": "The top is a saddle that was converged on DFT's forces, with a negative curvature along its mode. DFT relaxations from its two sides gave the structures before and after it. Those could stop at 0.05 eV/Å, so either may be a shelf and no true minimum.", "top_above_the_reactants_eV": {"rev-vdW-DF2": 0.29, "r²SCAN+rVV10": 0.31, "optB88-vdW": 0.37, "RPBE": 0.41, "range": "0.12 eV, 35% of their mean size (0.08 eV without RPBE)"}, "top_above_the_free_molecule_eV": {"rev-vdW-DF2": -4.19, "r²SCAN+rVV10": -4.91, "optB88-vdW": -3.81, "RPBE": -1.17, "range": "3.74 eV, 106% of their mean size (1.10 eV without RPBE)", "signs": "agree"}, "reaction_energy_eV": {"rev-vdW-DF2": -0.83, "r²SCAN+rVV10": -0.91, "optB88-vdW": -0.8, "RPBE": -0.74, "range": "0.17 eV, 21% of their mean size (0.11 eV without RPBE)", "signs": "agree"}, "rates": {"about": "By transition-state theory, at kT/h over the highest in free energy of the top and the two sides, with no tunnelling, diffusion or count of equivalent paths. Where two fragments meet, a constant is per site, and is to be multiplied by both coverages. The adsorbate's atoms vibrate harmonically on a rigid slab, with imaginary modes and those under 50 cm⁻¹ raised to that, which understates the entropy of what is loosely bound.", "°C": [200, 300, 400], "forward": {"rev-vdW-DF2_zero_point_change_to_the_top_eV": -0.15, "rev-vdW-DF2_prefactor_over_the_top_at_300_°C_per_s": "5.1e+12", "log10_rate_constant_per_s": {"rev-vdW-DF2": [11.1, 11.4, 11.7], "r²SCAN+rVV10": [10.9, 11.3, 11.5], "optB88-vdW": [10.3, 10.8, 11.1], "RPBE": [9.9, 10.4, 10.8], "range": [1.2, 1.0, 0.9], "range_without_RPBE": [0.8, 0.6, 0.6]}}, "backward": {"rev-vdW-DF2_zero_point_change_to_the_top_eV": -0.02, "rev-vdW-DF2_prefactor_over_the_top_at_300_°C_per_s": "6.0e+12", "log10_rate_constant_per_s": {"rev-vdW-DF2": [1.0, 3.1, 4.6], "r²SCAN+rVV10": [0.0, 2.3, 3.9], "optB88-vdW": [0.6, 2.8, 4.3], "RPBE": [0.8, 2.9, 4.4], "range": [1.0, 0.8, 0.7], "range_without_RPBE": [1.0, 0.8, 0.7]}}, "from_the_gas": {"about": "Of an ideal gas that is trapped at every collision, and then either leaves or takes this step, on 15 sites a nm².", "collisions_per_site_and_s_at_10_Pa": [5000.0, 4500.0, 4200.0], "log10_chance_per_collision": {"rev-vdW-DF2": [0.0, 0.0, 0.0], "r²SCAN+rVV10": [0.0, 0.0, 0.0], "optB88-vdW": [0.0, 0.0, 0.0], "RPBE": [0.0, 0.0, 0.0], "range": [0.0, 0.0, 0.0], "range_without_RPBE": [0.0, 0.0, 0.0]}}}, "in_rev-vdW-DF2": {"apart": {"Ru(chd)(CO)3*": "Ru to 4 Ru; C to 1 Ru; C to 2 Ru (×3); H to 1 Ru; O to 1 Ru; O to 2 Ru", "Ru(cyclo[CH2CHCHCHCHCH])(CO)3*": "Ru to 4 Ru; C to 1 Ru (×6); O to 1 Ru (×2); C to 2 Ru", "H*": "H to 3 Ru"}, "along_the_path": {"before": {"eV_against_the_top_on_the_structures_mesh": -0.25, "parting_C11–H12_Å": 1.14, "bonded": "Ru to 4 Ru; C to 1 Ru; H to 1 Ru (×2); C to 2 Ru (×3); O to 1 Ru; O to 2 Ru"}, "top": {"eV_against_the_top_on_the_structures_mesh": 0.0, "parting_C11–H12_Å": 1.5, "bonded": "Ru to 4 Ru; C to 1 Ru (×3); H to 1 Ru (×2); C to 2 Ru (×2); O to 1 Ru; O to 2 Ru"}, "after": {"eV_against_the_top_on_the_structures_mesh": -0.49, "parting_C11–H12_Å": 2.34, "bonded": "Ru to 4 Ru; C to 1 Ru (×3); H to 3 Ru; C to 2 Ru (×2); H to 1 Ru; O to 1 Ru; O to 2 Ru"}}, "at_the_top": {"bonds_to_the_slab_Å": {"Ru1–Ru(s)": [2.69, 2.81, 2.83, 2.96], "C2–Ru(s)": [2.22], "C11–Ru(s)": [2.34], "H12–Ru(s)": [1.72], "C14–Ru(s)": [2.25, 2.37], "H15–Ru(s)": [1.97], "C16–Ru(s)": [1.99], "O17–Ru(s)": [2.37], "C18–Ru(s)": [1.98, 2.09], "O19–Ru(s)": [2.23, 2.25]}, "own_bonds_Å": {"Ru1–C4": 2.23, "C2–C4": 1.46, "Ru1–C6": 2.21, "C4–C6": 1.43, "C6–C8": 1.52, "C8–C11": 1.54, "C2–C14": 1.45, "C11–C14": 1.48, "C14–H15": 1.15, "Ru1–C16": 2.05, "C16–O17": 1.23, "Ru1–C18": 2.14, "C18–O19": 1.31, "Ru1–C20": 1.87, "C20–O21": 1.16}, "bader_charge_e": -1.29, "bader_charges_e": {"Ru1": 0.59, "C2": -0.11, "C4": -0.09, "C6": -0.09, "C8": 0.06, "C11": -0.09, "C14": -0.19, "C16": 0.55, "O17": -1.1, "C18": 0.25, "O19": -1.05, "C20": 0.94, "O21": -1.11}, "work_function_eV": {"clean": 5.2, "with_it": 4.77}, "d_band_centre_of_the_bonded_atoms_when_clean_eV": -1.38, "largest_move_of_a_slab_atom_Å": 0.11, "wavenumbers_cm-1": "870i 57 59 72 79 93 130 156 164 185 229 231 257 273 302 326 328 348 369 379 383 412 438 479 488 500 533 555 572 575 588 794 801 823 838 867 893 939 951 1003 1028 1064 1118 1141 1149 1186 1216 1244 1321 1337 1354 1403 1425 1489 1711 1971 2411 2836 2871 2960 2963 3051 3074", "structure_Å": "Ru1 0.00 0.00 1.93; C2 -3.00 -0.53 2.15; H3 -3.63 -1.44 2.22; C4 -1.86 -0.47 3.06; H5 -1.66 -1.36 3.66; C6 -1.37 0.81 3.46; H7 -0.83 0.83 4.42; C8 -2.19 2.06 3.25; H9 -2.79 2.19 4.17; H10 -1.55 2.95 3.19; C11 -3.21 2.03 2.10; H12 -2.21 2.71 1.21; H13 -4.03 2.74 2.27; C14 -3.68 0.68 1.72; H15 -4.82 0.59 1.69; C16 0.26 -2.01 1.61; O17 0.54 -3.08 2.15; C18 1.01 1.75 1.22; O19 1.86 2.69 1.56; C20 1.25 -0.15 3.31; O21 2.04 -0.23 4.15; Ru(s) 1.48 0.39 -0.29; Ru(s) -0.26 -1.72 -0.28; Ru(s) -2.32 -0.06 0.09; Ru(s) -0.56 2.04 0.04; Ru(s) -3.15 2.48 -0.20; Ru(s) -4.93 0.37 -0.26; Ru(s) 0.58 -4.23 0.07; Ru(s) 3.20 2.46 -0.24; Ru(s) 1.16 4.21 0.09"}}, "notes": ["Whatever has over nine atoms other than H is in a wider cell than the rest. Each energy is taken against its own cell's clean slab."], "doubts": ["Some of these results are doubtful; see the notes after them."], "notes_on_the_results": {"doubts": ["Ru(cyclo[CH2CHCHCHCHCH])(CO)3* has a ring that lies on the slab, and holds its Ru by only one carbon, so it's well on the way to splitting."]}, "run_times": ["a search for a fragment's poses with the learned potential PET-MAD (117 atoms): 1,388 s on 16 vCPUs (Intel Xeon).", "a search for a step's saddles with the learned potential PET-MAD (117 atoms): 1,408 s on 16 vCPUs (AMD EPYC).", "rev-vdW-DF2 search for a saddle and its ends in our DFT code, with the learned potential PET-MAD choosing the steps, 2 runs (117 atoms): 2,789 to 3,235 s each on 16 vCPUs (AMD EPYC, Intel Xeon).", "rev-vdW-DF2 relaxation of a slab in our DFT code (96 atoms): 107 s on 16 vCPUs (Intel Xeon).", "rev-vdW-DF2 single point on a slab in our DFT code, with a search for lower electronic states, 3 runs (96 to 117 atoms): 45 to 1,457 s each on 16 vCPUs (AMD EPYC, Intel Xeon).", "r²SCAN+rVV10 single point on a slab in our DFT code, with a search for lower electronic states, 2 runs (96 to 117 atoms): 422 to 1,330 s each on 16 vCPUs (Intel Xeon).", "optB88-vdW single point on a slab in our DFT code, with a search for lower electronic states, 2 runs (96 to 117 atoms): 58 to 200 s each on 16 vCPUs (AMD EPYC, Intel Xeon).", "RPBE single point on a slab in our DFT code, with a search for lower electronic states, 2 runs (96 to 117 atoms): 39 to 49 s each on 16 vCPUs (AMD EPYC).", "searches for saddles and their ends with a learned potential, and not DFT (117 atoms): 27 s on one shared H100.", "rev-vdW-DF2 force constants of an adsorbate by finite differences in our DFT code, 4 runs (117 atoms): 1,146 to 4,631 s each on 16 vCPUs (AMD EPYC, Intel Xeon)."]}